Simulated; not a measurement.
{"formula": "Ba8In8O19", "space_group": "Cm", "property": "self-trapping of a carrier as a small polaron", "of": {"carrier": "electron"}, "method": {"name": "r²SCAN supercell at one k-point, searched from several distortions in PBEsol, with the carrier's self-interaction avoided by taking its energy from an orbital of the distorted, neutral cell and its forces from a run with a twentieth of it", "program": "VASP 6.6.1, with our DFT code for the permittivities", "known_error": "In 34 cases in oxides and halides, of which only three were free holes, it agreed with measurement on whether a carrier traps itself."}, "notes": ["A starting distortion around a single atom was calculated for In, and for no other element.", "Only a few of the crystal's bonds and sites were distorted, so a trap elsewhere isn't ruled out.", "The remaining notes are on the crystal's structure and ground state.", "The gap of an oxide of Zn, Cd, In or tetravalent Sn in r²SCAN is often half the real one."], "structure": {"cell": {"a": 8.632, "b": 16.593, "c": 8.498, "beta": 91.66}, "sites": [["Ba", "4b", 0, 0.1372, 0], ["Ba", "4b", -0.0008, 0.36, 0.5024], ["Ba", "4b", 0.0183, 0.3614, 0.9884], ["Ba", "4b", 0.0235, 0.1454, 0.4871], ["In", "2a", 0.2398, 0, 0.7801], ["In", "2a", 0.3007, 0, 0.2261], ["In", "2a", 0.7503, 0, 0.3308], ["In", "2a", 0.8013, 0, 0.6852], ["In", "4b", 0.2585, 0.2526, 0.2419], ["In", "4b", 0.2576, 0.2527, 0.7441], ["O", "2a", 0.0053, 0, 0.8278], ["O", "2a", 0.365, 0, 0.9926], ["O", "2a", 0.5077, 0, 0.3554], ["O", "4b", 0.0074, 0.2412, 0.7469], ["O", "4b", 0.008, 0.2595, 0.2471], ["O", "4b", 0.2162, 0.1133, 0.2605], ["O", "4b", 0.2198, 0.3883, 0.7602], ["O", "4b", 0.2604, 0.2583, 0.4926], ["O", "4b", 0.2619, 0.243, 0.9933], ["O", "4b", 0.275, 0.1144, 0.702], ["O", "4b", 0.2832, 0.39, 0.2181]], "relaxed_in": "r²SCAN", "starting_structure": "a calculated one from the Materials Project"}, "values": {"trapping_energy_eV": 0.0}, "ground_state": {"method": "r²SCAN", "program": "our DFT code", "energy_above_hull_meV_per_atom": 15, "magnetic_order": "none"}, "notes_on_the_results": {"notes": ["The supercell has 105 atoms, and its images lie 12.3 Å apart. In that cell, at one mean-value k-point, away from Γ, VASP relaxed two starting distortions with PBEsol, in which none bound the electron, and then the likeliest of them with r²SCAN. In r²SCAN, at that k-point, the undistorted cell's lowest empty orbital is 53% on In, 41% on O and 7% on Ba, counting only what lies within spheres about the atoms, which would miss much of it if it is s-like.", "No self-trapped electron was found. From the likeliest starting structure it spread too far to count as localised in both functionals, even when the forces that it exerts on the atoms were artificially increased. So the trapping energy is given as 0. A large polaron, wider than the cell, isn't ruled out."]}, "run_times": {"this_property": ["Our DFT code, r²SCAN single point (35 atoms, 16 k-points): 36 s on 4 vCPUs (AMD EPYC).", "Our DFT code, r²SCAN DFPT Γ-point phonons, permittivity and Born charges with their ground state (35 atoms, 32 k-points, further k-points of its own for the field's response): 4.5 min on 16 vCPUs (AMD EPYC).", "pydefect, finite-size charge corrections: 4 s on 4 vCPUs (AMD EPYC)."]}}